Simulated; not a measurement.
{"formula": "Fe3Al", "space_group": "Fm-3m", "property": "relaxed structure and ground state", "method": {"name": "rVV10", "program": "VASP 6.6.1", "in_general": "The crystal is relaxed with density functional theory in VASP, a plane-wave PAW code, using rVV10, a nonlocal van der Waals functional, with spin. DFT starts from a learned potential's guess (PET-MAD or PET-OMat) where that lies near the starting structure, and from the starting structure too where the guess goes far. A few collinear magnetic orders are tried wherever a moment survives, and the relaxation keeps the starting symmetry unless such an order lowers it. All this is at 0 K, for perfectly ordered crystals, without zero-point energy, spin–orbit coupling or a Hubbard U. VASP gives the energies, forces and stresses, and our own optimiser moves the atoms and the cell, with the stress corrected for the finite cutoff.", "caveats": ["This functional's exchange is a GGA's, which makes a magnetic insulator's gap far too narrow, or closes it. In our test rev-vdW-DF2 gave NiCl₂ 1.0 eV, where HSE06 gave 4.2."]}, "notes": ["This functional's exchange is a GGA's, which makes a magnetic insulator's gap far too narrow, or closes it. In our test rev-vdW-DF2 gave NiCl₂ 1.0 eV, where HSE06 gave 4.2."], "values": {"volume_Å3_per_atom": 11.89, "density_g_per_cm3": 6.79, "formation_energy_eV_per_atom": -0.189, "band_gap_eV": 0.0, "magnetic_order": "ferromagnetic", "net_spin_moment_μB_per_formula_unit": 5.81, "largest_atomic_spin_moment_μB": 2.34}, "structure": {"cell": {"a": 5.752}, "sites": [["Fe", "4a", 0, 0, 0], ["Fe", "8c", 0.25, 0.25, 0.25], ["Al", "4b", 0.5, 0.5, 0.5]], "relaxed_in": "rVV10", "starting_structure": "a calculated one from the Materials Project", "before_relaxation": {"space_group": "Fm-3m", "cell": {"a": 5.774}, "sites": [["Fe", "4a", 0, 0, 0], ["Fe", "8c", 0.25, 0.25, 0.25], ["Al", "4b", 0.5, 0.5, 0.5]]}}, "notes_on_the_results": {"notes": ["Relaxed Fe₃Al: space group Fm-3m, 4 atoms in the primitive cell, 11.89 Å³ per atom, 6.79 g/cm³", "Neighbours: Fe1 has 8 Fe at 2.49 Å and 6 Al at 2.88 Å. Fe2 has 10 Fe (4 at 2.49 and 6 at 2.88 Å) and 4 Al at 2.49 Å. Al has 14 Fe (8 at 2.49 and 6 at 2.88 Å).", "Formation energy: −0.189 eV per atom, from ferromagnetic bcc Fe (space group Im-3m) and fcc Al (space group Fm-3m).", "Magnetism: ferromagnetic, with a net moment of 5.81 μB per formula unit (μ₀M = 1.424 T). The moments within atomic spheres, whose radii are about 0.4 of each atom's shortest bond and so grow with it, are Fe1 2.34, Fe2 1.88, Al −0.08 μB.", "This is the lowest state found from 14 collinear starts. On the structure relaxed from parallel spins, rougher runs with fewer k-points give the states these energies in meV per Fe, by the share of pairs that are opposed: parallel, 0; 1/4 of Fe1–Fe2 at 2.49 Å and half of Fe2–Fe2 at 2.88 Å (1.3 to 2.3 μB on Fe), +39; 1/4 of Fe1–Fe2 at 2.49 Å and 1/3 of Fe2–Fe2 at 2.88 Å, +57. With each relaxed and with the full k-points, the best other state lies 33 meV per Fe higher. The list leaves out further states, from +87 up.", "Band gap (rVV10): none, so it is a metal. The density of states at the Fermi level, averaged over about 0.1 eV, is 0.79 per eV per atom. Its spin polarisation is 42%, in favour of the minority spin."]}, "run_times": {"this_calculation": ["VASP, rVV10 single point, 17 runs: from 22 s (4 atoms, 432 k-points, spin-polarised, light settings) to 8.0 min (4 atoms, 8×8×8 k-mesh, spin-polarised, light settings) on 16 vCPUs, summing to 34 min.", "VASP, rVV10 single point, 2 runs (16 atoms, spin-polarised): 5.2 min (128 k-points, light settings) and 6.5 min (240 k-points) on 32 vCPUs (AMD EPYC).", "The learned potential PET-OMat, finite-difference Hessian to precondition DFT's relaxation, 4 runs: from 8 s to 9 s (both of those: 4 atoms) on 4 vCPUs (Intel Xeon), summing to 33 s.", "VASP, rVV10 relaxation, 4 runs (spin-polarised): from 1.7 min (4 atoms, 432 k-points, 3 steps) to 7.6 min (8 atoms, 242 k-points, 5 steps) on 16 vCPUs, summing to 19 min.", "VASP, rVV10 relaxation (16 atoms, 108 k-points, spin-polarised, 7 steps): 29 min on 32 vCPUs (AMD EPYC).", "VASP, rVV10 single point with band energies (4 atoms, 13×13×13 k-mesh, bands at 96 k-points, spin-polarised): 1.9 min on 16 vCPUs (AMD EPYC).", "Together these used 36 vCPU-hours."]}}